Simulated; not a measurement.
{"material": "amorphous Ta₀.₈Mg₀.₂O₂.₂ on Si", "family": "amorphous insulators on silicon, germanium and other cubic channels", "design": {"channel": "Si", "host": "Ta", "guest": "Mg", "share": 0.2, "nitrogen": 0}, "what": "one periodic stack of amorphous Ta₀.₈Mg₀.₂O₂.₂ and Si(001), with two interfaces", "formula": "Mg7Ta28O93Si88", "method": "A stack is periodic, with two abrupt interfaces on Si(001), and has no native oxide, interlayer, hydrogen or fixed charge. The insulator has just enough extra anions to take the electrons of the faces' cut bonds. The insulator was melted and quenched between the faces by the learned potential PET-MAD, with every mass set to 25 u, under restraints that keep the channel whole, its back bonds free of anions, the anions apart and the film unpolarised. Then r²SCAN relaxed it for up to about eight steps at one k-point, with the channel's inner planes held, and lined up the two sides by the potentials at their atoms. The insulator's edges are medians over 6 cells of the glass alone, which PET-MAD quenched and r²SCAN relaxed. They are from PBE0 with 1/ε∞ of exact exchange, in one snapshot of PET-MAD's zero-point and 300 K vibrations. The channel's edges are HSE06's at r²SCAN's lattice, with the valence edge raised as spin–orbit coupling raises r²SCAN's. The code is our DFT code, but for the channel's lattice and spin–orbit shift and the glass's ε∞, which are VASP's.", "check_against_measurements": {"summary": "This method failed its check, against internal photoemission from one group on 12 channels and photoemission from seven groups on silicon. Between channels, a change in the insulator's conduction edge over the channel's valence edge was 0.68 eV off (root mean square), where 0.5 was allowed and predicting no change gives 0.70. A change of insulator was 0.69 eV off for electrons, against 0.64, and 0.87 for holes, against 0.92. Without silica, both were about twice as far off as predicting no change. Against internal photoemission, the conduction edges of insulators other than silica lay 0.5 eV too low on silicon, on average, and 0.5 eV too high on germanium. Barriers for holes were 0.7 eV too high on average, and Al₂O₃'s and HfO₂'s on silicon 0.9 to 2.3 eV too high. Nine of the alloy channels weren't compared, SiGe among them. The channel's gap, which the barrier for electrons subtracts, is unchecked, as are the density, the permittivity and the bonds.", "properties": {}}, "caveats": ["The potential feels no long-range field, and it sets where the ions near the interface end up, and so the interface's dipole. Melting eight pairs again in r²SCAN moved their mean barriers by up to 0.7 eV, and the standard errors leave that out.", "A stack has a gap if r²SCAN gives it over 0.3 eV at its one k-point. The others are averaged in, and the mean is unsound if they are the majority.", "By our own rule, a cell is partly crystallised if its cations' strongest Bragg peak is over half a perfect crystal's. Glassy ones have 0.15 to 0.4 of it, and some lie between.", "The hybrid's gaps of these glasses can miss those of real films by about 2 eV either way. Silica's is 9.9 eV against a measured 8.9 (Afanas'ev and Stesmans, 2000)."], "against_photoemission": "This very pair wasn't compared. In the check's Ta₂O₅ on Si, the barrier for holes is 0.53 eV above one group's measured value. This design may miss by another amount.", "this_stack": {"electron_barrier_ev": 1.265, "hole_barrier_ev": 3.528, "r2scan_gap_at_one_k_point_ev": 1.295}, "mean_of_all_stacks": {"electron_barrier_ev": 0.893, "hole_barrier_ev": 3.902, "percent_with_a_gap": 90.0}, "partly_crystallised": false, "strongest_bragg_peak_of_the_cations": 0.21, "mean_atom_of_the_channel_faces": {"bonds_to_insulator_anions": 2.0, "bonds_to_insulator_cations": 0.0, "bonds_along_the_face": 0.0, "share_with_under_four_bonds": 0.0}, "largest_force_left_ev_angstrom": 0.101, "quench_ps": 14.1, "structure_from_learned_potential": {"lattice_angstrom": [[10.88, 0.0, 0.0], [0.0, 10.88, 0.0], [0.0, 0.0, 31.792]], "sites_fractional": [["Si", 0.9897, 0.9647, 0.4296], ["Si", 0.2571, 0.2853, 0.4312], ["Si", 0.9769, 0.4764, 0.4223], ["Si", 0.2662, 0.7755, 0.4271], ["Si", 0.4789, 0.9795, 0.4276], ["Si", 0.7657, 0.2734, 0.4255], ["Si", 0.4793, 0.4782, 0.4289], ["Si", 0.7681, 0.766, 0.4294], ["Si", 0.1257, 0.3772, 0.382], ["Si", 0.3659, 0.1285, 0.3896], ["Si", 0.125, 0.8724, 0.382], ["Si", 0.3741, 0.6251, 0.3875], ["Si", 0.6191, 0.3742, 0.3843], ["Si", 0.8719, 0.1135, 0.3895], ["Si", 0.626, 0.8757, 0.3861], ["Si", 0.8667, 0.6237, 0.3842], ["Si", 0.9975, 0.2425, 0.3438], ["Si", 0.2498, 0.0041, 0.3426], ["Si", 0.998, 0.7456, 0.3417], ["Si", 0.2514, 0.5044, 0.3418], ["Si", 0.4952, 0.2447, 0.3434], ["Si", 0.7486, 0.0001, 0.3428], ["Si", 0.5014, 0.7474, 0.3435], ["Si", 0.7444, 0.4982, 0.3415], ["Si", 0.125, 0.125, 0.2994], ["Si", 0.375, 0.375, 0.2994], ["Si", 0.125, 0.625, 0.2994], ["Si", 0.375, 0.875, 0.2994], ["Si", 0.625, 0.125, 0.2994], ["Si", 0.875, 0.375, 0.2994], ["Si", 0.625, 0.625, 0.2994], ["Si", 0.875, 0.875, 0.2994], ["Si", 0.0, 0.0, 0.2567], ["Si", 0.25, 0.25, 0.2567], ["Si", 0.0, 0.5, 0.2567], ["Si", 0.25, 0.75, 0.2567], ["Si", 0.5, 0.0, 0.2567], ["Si", 0.75, 0.25, 0.2567], ["Si", 0.5, 0.5, 0.2567], ["Si", 0.75, 0.75, 0.2567], ["Si", 0.125, 0.375, 0.2139], ["Si", 0.375, 0.125, 0.2139], ["Si", 0.125, 0.875, 0.2139], ["Si", 0.375, 0.625, 0.2139], ["Si", 0.625, 0.375, 0.2139], ["Si", 0.875, 0.125, 0.2139], ["Si", 0.625, 0.875, 0.2139], ["Si", 0.875, 0.625, 0.2139], ["Si", 0.0, 0.25, 0.1711], ["Si", 0.25, 0.0, 0.1711], ["Si", 0.0, 0.75, 0.1711], ["Si", 0.25, 0.5, 0.1711], ["Si", 0.5, 0.25, 0.1711], ["Si", 0.75, 0.0, 0.1711], ["Si", 0.5, 0.75, 0.1711], ["Si", 0.75, 0.5, 0.1711], ["Si", 0.125, 0.125, 0.1283], ["Si", 0.375, 0.375, 0.1283], ["Si", 0.125, 0.625, 0.1283], ["Si", 0.375, 0.875, 0.1283], ["Si", 0.625, 0.125, 0.1283], ["Si", 0.875, 0.375, 0.1283], ["Si", 0.625, 0.625, 0.1283], ["Si", 0.875, 0.875, 0.1283], ["Si", 0.9941, 0.0037, 0.0855], ["Si", 0.2494, 0.2526, 0.0847], ["Si", 0.0026, 0.499, 0.0837], ["Si", 0.252, 0.7478, 0.0839], ["Si", 0.5022, 0.9986, 0.0835], ["Si", 0.7496, 0.2485, 0.0838], ["Si", 0.4968, 0.5029, 0.0859], ["Si", 0.7506, 0.7515, 0.0864], ["Si", 0.1289, 0.3776, 0.0385], ["Si", 0.3767, 0.1285, 0.0419], ["Si", 0.119, 0.8751, 0.0452], ["Si", 0.3809, 0.6259, 0.0392], ["Si", 0.6199, 0.3768, 0.0439], ["Si", 0.8705, 0.1232, 0.0383], ["Si", 0.6291, 0.8694, 0.0409], ["Si", 0.8768, 0.6304, 0.0436], ["Si", 0.0256, 0.2238, 0.9986], ["Si", 0.2275, 0.0162, 0.005], ["Si", 0.9795, 0.7744, 0.9996], ["Si", 0.2761, 0.4854, 0.9947], ["Si", 0.4786, 0.2765, 0.9987], ["Si", 0.7658, 0.9732, 0.9943], ["Si", 0.5328, 0.7233, 0.9953], ["Si", 0.7357, 0.5165, 0.0047], ["O", 0.8339, 0.6222, 0.7368], ["O", 0.7344, 0.6216, 0.8032], ["Ta", 0.2129, 0.2893, 0.6521], ["O", 0.2306, 0.5514, 0.9513], ["O", 0.2487, 0.7863, 0.8992], ["O", 0.0765, 0.428, 0.5588], ["O", 0.2307, 0.9013, 0.7385], ["O", 0.857, 0.3915, 0.6332], ["O", 0.7086, 0.3804, 0.5619], ["Ta", 0.9198, 0.7004, 0.6834], ["O", 0.2242, 0.1439, 0.7793], ["O", 0.9008, 0.37, 0.7337], ["O", 0.1766, 0.3554, 0.8116], ["Mg", 0.2771, 0.8561, 0.6827], ["O", 0.0749, 0.3969, 0.6862], ["O", 0.8665, 0.0556, 0.6086], ["Ta", 0.8765, 0.377, 0.9187], ["O", 0.5751, 0.6316, 0.6351], ["Ta", 0.7359, 0.7752, 0.7626], ["O", 0.2784, 0.9482, 0.9634], ["O", 0.0691, 0.6674, 0.7154], ["Ta", 0.748, 0.2485, 0.5305], ["O", 0.7981, 0.6153, 0.654], ["O", 0.6195, 0.3965, 0.6397], ["O", 0.6431, 0.0077, 0.8641], ["O", 0.951, 0.8393, 0.6478], ["O", 0.6637, 0.9533, 0.7509], ["O", 0.3717, 0.3794, 0.4423], ["O", 0.7483, 0.2579, 0.6886], ["Ta", 0.7184, 0.5181, 0.6096], ["O", 0.8668, 0.5751, 0.5778], ["O", 0.6072, 0.8167, 0.8052], ["O", 0.0634, 0.0088, 0.4693], ["O", 0.36, 0.0775, 0.5211], ["Ta", 0.5865, 0.3142, 0.8134], ["O", 0.6333, 0.6001, 0.5581], ["O", 0.9009, 0.8385, 0.445], ["Ta", 0.2715, 0.9824, 0.7857], ["O", 0.1385, 0.9105, 0.8184], ["O", 0.9599, 0.5032, 0.8077], ["Mg", 0.0403, 0.1402, 0.8995], ["O", 0.1267, 0.1162, 0.9871], ["O", 0.4881, 0.4864, 0.6995], ["O", 0.1876, 0.5593, 0.8624], ["Ta", 0.2423, 0.721, 0.5345], ["O", 0.6369, 0.6141, 0.9839], ["O", 0.7694, 0.2338, 0.9099], ["O", 0.3955, 0.6588, 0.5154], ["O", 0.5142, 0.1776, 0.6965], ["O", 0.5533, 0.2455, 0.8675], ["O", 0.6139, 0.1513, 0.7953], ["Ta", 0.5142, 0.0081, 0.5312], ["Ta", 0.922, 0.2983, 0.6759], ["Ta", 0.1767, 0.5508, 0.6892], ["Ta", 0.818, 0.4701, 0.7703], ["O", 0.2069, 0.0701, 0.8914], ["Ta", 0.2712, 0.3135, 0.7634], ["O", 0.5496, 0.5342, 0.4694], ["O", 0.9181, 0.2356, 0.5309], ["O", 0.0478, 0.7186, 0.9589], ["Mg", 0.6045, 0.8699, 0.9147], ["O", 0.988, 0.2975, 0.8704], ["O", 0.4604, 0.8766, 0.6853], ["Mg", 0.0466, 0.3605, 0.5037], ["O", 0.6531, 0.1116, 0.5448], ["O", 0.9345, 0.1154, 0.6894], ["O", 0.3083, 0.1949, 0.6156], ["Mg", 0.0102, 0.7028, 0.4772], ["O", 0.4934, 0.7918, 0.9538], ["O", 0.4414, 0.0094, 0.761], ["O", 0.0072, 0.4993, 0.9062], ["O", 0.3739, 0.8746, 0.4409], ["Mg", 0.9939, 0.1528, 0.582], ["Ta", 0.8574, 0.9883, 0.6606], ["Ta", 0.3155, 0.9526, 0.9056], ["O", 0.4736, 0.0188, 0.914], ["O", 0.3756, 0.3763, 0.9822], ["Ta", 0.5623, 0.9811, 0.811], ["O", 0.2424, 0.4736, 0.7382], ["O", 0.4612, 0.9957, 0.588], ["O", 0.9878, 0.2577, 0.9499], ["O", 0.865, 0.8415, 0.8002], ["O", 0.5471, 0.0301, 0.4689], ["Ta", 0.0393, 0.5762, 0.5813], ["O", 0.8341, 0.8374, 0.7127], ["O", 0.7637, 0.487, 0.8917], ["O", 0.0216, 0.5221, 0.4684], ["O", 0.5488, 0.2221, 0.9576], ["O", 0.6555, 0.3967, 0.7493], ["O", 0.8761, 0.8741, 0.9831], ["O", 0.604, 0.7086, 0.7265], ["O", 0.7073, 0.2607, 0.4732], ["Ta", 0.4954, 0.6497, 0.685], ["O", 0.0088, 0.7342, 0.8748], ["Ta", 0.6207, 0.1419, 0.9103], ["O", 0.1908, 0.735, 0.4698], ["Ta", 0.2843, 0.0314, 0.5897], ["O", 0.2628, 0.2442, 0.7063], ["O", 0.8177, 0.4365, 0.971], ["Ta", 0.5516, 0.0041, 0.7077], ["O", 0.7113, 0.7146, 0.473], ["O", 0.6315, 0.7184, 0.8836], ["O", 0.2232, 0.63, 0.5824], ["O", 0.4321, 0.3192, 0.7788], ["O", 0.8843, 0.3627, 0.4354], ["Mg", 0.1868, 0.0928, 0.501], ["Ta", 0.0673, 0.441, 0.8472], ["O", 0.3131, 0.6731, 0.6817], ["Ta", 0.572, 0.6673, 0.5107], ["O", 0.048, 0.6033, 0.6422], ["Ta", 0.9857, 0.8717, 0.8421], ["O", 0.5316, 0.4798, 0.839], ["O", 0.1424, 0.0899, 0.5599], ["O", 0.7496, 0.3763, 0.8185], ["O", 0.0547, 0.2357, 0.6329], ["O", 0.9501, 0.0015, 0.8753], ["O", 0.0548, 0.6972, 0.5354], ["O", 0.1757, 0.2582, 0.4732], ["O", 0.7014, 0.0051, 0.9485], ["O", 0.2263, 0.9527, 0.6357], ["Ta", 0.1404, 0.6542, 0.9118], ["O", 0.3944, 0.9551, 0.8355], ["Ta", 0.5973, 0.3325, 0.6946], ["Ta", 0.6626, 0.5785, 0.8559], ["O", 0.6839, 0.9956, 0.6683], ["O", 0.2647, 0.4505, 0.6447], ["O", 0.5542, 0.8394, 0.5241], ["O", 0.2671, 0.8757, 0.5517]]}, "structure_after_r2scan": {"lattice_angstrom": [[10.88, 0.0, 0.0], [0.0, 10.88, 0.0], [0.0, 0.0, 31.792]], "sites_fractional": [["Si", 0.9944, 0.9669, 0.4303], ["Si", 0.2623, 0.2876, 0.4314], ["Si", 0.9802, 0.4775, 0.423], ["Si", 0.2706, 0.7778, 0.427], ["Si", 0.4817, 0.981, 0.4279], ["Si", 0.7688, 0.2751, 0.4255], ["Si", 0.4823, 0.4802, 0.4291], ["Si", 0.7729, 0.769, 0.4295], ["Si", 0.1281, 0.3781, 0.3826], ["Si", 0.3683, 0.1302, 0.3902], ["Si", 0.1273, 0.8743, 0.3824], ["Si", 0.3766, 0.6263, 0.3878], ["Si", 0.6215, 0.3758, 0.3846], ["Si", 0.8743, 0.1143, 0.3904], ["Si", 0.6285, 0.8773, 0.3866], ["Si", 0.8696, 0.6252, 0.3847], ["Si", 0.9987, 0.2438, 0.344], ["Si", 0.252, 0.0055, 0.3426], ["Si", 0.9999, 0.7473, 0.3417], ["Si", 0.253, 0.5053, 0.3419], ["Si", 0.4968, 0.2462, 0.3434], ["Si", 0.7507, 0.0014, 0.3429], ["Si", 0.5031, 0.7487, 0.3435], ["Si", 0.7465, 0.4994, 0.3416], ["Si", 0.125, 0.125, 0.2994], ["Si", 0.375, 0.375, 0.2994], ["Si", 0.125, 0.625, 0.2994], ["Si", 0.375, 0.875, 0.2994], ["Si", 0.625, 0.125, 0.2994], ["Si", 0.875, 0.375, 0.2994], ["Si", 0.625, 0.625, 0.2994], ["Si", 0.875, 0.875, 0.2994], ["Si", 0.0, 0.0, 0.2567], ["Si", 0.25, 0.25, 0.2567], ["Si", 0.0, 0.5, 0.2567], ["Si", 0.25, 0.75, 0.2567], ["Si", 0.5, 0.0, 0.2567], ["Si", 0.75, 0.25, 0.2567], ["Si", 0.5, 0.5, 0.2567], ["Si", 0.75, 0.75, 0.2567], ["Si", 0.125, 0.375, 0.2139], ["Si", 0.375, 0.125, 0.2139], ["Si", 0.125, 0.875, 0.2139], ["Si", 0.375, 0.625, 0.2139], ["Si", 0.625, 0.375, 0.2139], ["Si", 0.875, 0.125, 0.2139], ["Si", 0.625, 0.875, 0.2139], ["Si", 0.875, 0.625, 0.2139], ["Si", 0.0, 0.25, 0.1711], ["Si", 0.25, 0.0, 0.1711], ["Si", 0.0, 0.75, 0.1711], ["Si", 0.25, 0.5, 0.1711], ["Si", 0.5, 0.25, 0.1711], ["Si", 0.75, 0.0, 0.1711], ["Si", 0.5, 0.75, 0.1711], ["Si", 0.75, 0.5, 0.1711], ["Si", 0.125, 0.125, 0.1283], ["Si", 0.375, 0.375, 0.1283], ["Si", 0.125, 0.625, 0.1283], ["Si", 0.375, 0.875, 0.1283], ["Si", 0.625, 0.125, 0.1283], ["Si", 0.875, 0.375, 0.1283], ["Si", 0.625, 0.625, 0.1283], ["Si", 0.875, 0.875, 0.1283], ["Si", 0.9938, 0.0035, 0.0858], ["Si", 0.2489, 0.253, 0.085], ["Si", 0.0022, 0.4993, 0.0843], ["Si", 0.2516, 0.7478, 0.0844], ["Si", 0.502, 0.9989, 0.0841], ["Si", 0.7491, 0.2487, 0.0843], ["Si", 0.4966, 0.5028, 0.086], ["Si", 0.7502, 0.7521, 0.0866], ["Si", 0.1273, 0.3783, 0.039], ["Si", 0.3768, 0.1285, 0.0426], ["Si", 0.1185, 0.8741, 0.0456], ["Si", 0.3795, 0.6266, 0.0396], ["Si", 0.6198, 0.3758, 0.0442], ["Si", 0.8689, 0.1236, 0.0387], ["Si", 0.6272, 0.8704, 0.0414], ["Si", 0.8766, 0.6299, 0.0443], ["Si", 0.0246, 0.2239, 0.0001], ["Si", 0.2263, 0.0176, 0.0067], ["Si", 0.9776, 0.7742, 0.0009], ["Si", 0.2755, 0.4845, 0.9965], ["Si", 0.4772, 0.2763, 1.0], ["Si", 0.7651, 0.9729, 0.9958], ["Si", 0.5321, 0.7235, 0.9968], ["Si", 0.7346, 0.5172, 0.006], ["O", 0.8386, 0.6242, 0.738], ["O", 0.7318, 0.6206, 0.803], ["Ta", 0.2182, 0.2892, 0.6516], ["O", 0.2287, 0.5511, 0.9531], ["O", 0.2474, 0.7845, 0.9013], ["O", 0.0836, 0.4299, 0.5598], ["O", 0.2352, 0.9006, 0.737], ["O", 0.8648, 0.3917, 0.6342], ["O", 0.7189, 0.3807, 0.5635], ["Ta", 0.9262, 0.6998, 0.6843], ["O", 0.2257, 0.1421, 0.7791], ["O", 0.9051, 0.3738, 0.7337], ["O", 0.1761, 0.3551, 0.8108], ["Mg", 0.2845, 0.8565, 0.6811], ["O", 0.0819, 0.3949, 0.6872], ["O", 0.8768, 0.0539, 0.6101], ["Ta", 0.8752, 0.3779, 0.9196], ["O", 0.5834, 0.6332, 0.6354], ["Ta", 0.7394, 0.7755, 0.7629], ["O", 0.2787, 0.9486, 0.9653], ["O", 0.0724, 0.6613, 0.7171], ["Ta", 0.7558, 0.2503, 0.5304], ["O", 0.8046, 0.6137, 0.6555], ["O", 0.6285, 0.3996, 0.6406], ["O", 0.6416, 0.007, 0.8651], ["O", 0.963, 0.8402, 0.6502], ["O", 0.6668, 0.9535, 0.7515], ["O", 0.3754, 0.3819, 0.4436], ["O", 0.7548, 0.2582, 0.6897], ["Ta", 0.726, 0.52, 0.6091], ["O", 0.8746, 0.5797, 0.5797], ["O", 0.6118, 0.817, 0.8062], ["O", 0.0695, 0.008, 0.4705], ["O", 0.3715, 0.0826, 0.5225], ["Ta", 0.5868, 0.3137, 0.8143], ["O", 0.6416, 0.6002, 0.5586], ["O", 0.9047, 0.8417, 0.446], ["Ta", 0.2748, 0.9809, 0.7844], ["O", 0.1426, 0.91, 0.818], ["O", 0.9585, 0.5031, 0.8088], ["Mg", 0.038, 0.1409, 0.9001], ["O", 0.126, 0.1169, 0.9884], ["O", 0.4947, 0.4878, 0.6994], ["O", 0.1884, 0.5569, 0.8636], ["Ta", 0.2487, 0.7251, 0.5336], ["O", 0.6362, 0.6147, 0.9852], ["O", 0.767, 0.2357, 0.9109], ["O", 0.4029, 0.6628, 0.5167], ["O", 0.52, 0.1773, 0.6965], ["O", 0.5517, 0.2439, 0.868], ["O", 0.618, 0.1514, 0.7964], ["Ta", 0.5264, 0.0093, 0.5312], ["Ta", 0.9283, 0.2977, 0.6764], ["Ta", 0.1826, 0.5506, 0.6896], ["Ta", 0.8192, 0.4715, 0.7705], ["O", 0.2047, 0.0685, 0.8935], ["Ta", 0.2731, 0.3119, 0.7631], ["O", 0.5528, 0.5357, 0.47], ["O", 0.9251, 0.2359, 0.5317], ["O", 0.0455, 0.7178, 0.9599], ["Mg", 0.602, 0.8685, 0.9155], ["O", 0.9886, 0.2983, 0.8714], ["O", 0.4673, 0.8758, 0.6851], ["Mg", 0.0559, 0.3606, 0.504], ["O", 0.6656, 0.1111, 0.5456], ["O", 0.9414, 0.1142, 0.6913], ["O", 0.3177, 0.1972, 0.616], ["Mg", 0.0152, 0.7023, 0.4766], ["O", 0.4919, 0.7917, 0.955], ["O", 0.4454, 0.0095, 0.7606], ["O", 0.0067, 0.5004, 0.9065], ["O", 0.3761, 0.8777, 0.4423], ["Mg", 0.0021, 0.1504, 0.5817], ["Ta", 0.8657, 0.9874, 0.662], ["Ta", 0.3133, 0.9511, 0.9077], ["O", 0.471, 0.0189, 0.9146], ["O", 0.3748, 0.3762, 0.9833], ["Ta", 0.564, 0.9809, 0.8113], ["O", 0.2494, 0.473, 0.7383], ["O", 0.4712, 0.9965, 0.5885], ["O", 0.9859, 0.2588, 0.9514], ["O", 0.8676, 0.8387, 0.8006], ["O", 0.5525, 0.0296, 0.4693], ["Ta", 0.0484, 0.5796, 0.5813], ["O", 0.838, 0.8374, 0.7132], ["O", 0.7636, 0.4893, 0.8925], ["O", 0.0268, 0.5207, 0.4695], ["O", 0.5458, 0.2209, 0.9582], ["O", 0.6593, 0.3974, 0.7494], ["O", 0.8745, 0.8736, 0.984], ["O", 0.6077, 0.7079, 0.727], ["O", 0.7115, 0.2621, 0.4737], ["Ta", 0.5009, 0.6508, 0.6846], ["O", 0.0114, 0.7372, 0.8754], ["Ta", 0.6193, 0.1409, 0.9114], ["O", 0.1963, 0.7354, 0.4701], ["Ta", 0.296, 0.0353, 0.5886], ["O", 0.2682, 0.2436, 0.7059], ["O", 0.8172, 0.4373, 0.9719], ["Ta", 0.5577, 0.0041, 0.7073], ["O", 0.7177, 0.716, 0.4736], ["O", 0.6259, 0.7159, 0.8839], ["O", 0.2276, 0.6381, 0.5829], ["O", 0.4332, 0.318, 0.7798], ["O", 0.886, 0.3655, 0.4363], ["Mg", 0.1977, 0.0921, 0.5002], ["Ta", 0.0686, 0.4402, 0.8474], ["O", 0.3181, 0.6732, 0.6822], ["Ta", 0.5797, 0.668, 0.5108], ["O", 0.0544, 0.6045, 0.6429], ["Ta", 0.9894, 0.8727, 0.8418], ["O", 0.5303, 0.4774, 0.8401], ["O", 0.1529, 0.0942, 0.5594], ["O", 0.7491, 0.378, 0.8195], ["O", 0.0597, 0.2334, 0.6334], ["O", 0.9508, 0.0024, 0.8745], ["O", 0.0596, 0.699, 0.5353], ["O", 0.1838, 0.2588, 0.4742], ["O", 0.7, 0.0057, 0.9499], ["O", 0.2376, 0.9549, 0.6343], ["Ta", 0.1384, 0.6518, 0.9132], ["O", 0.3963, 0.9555, 0.8347], ["Ta", 0.6032, 0.332, 0.6946], ["Ta", 0.6607, 0.5774, 0.8562], ["O", 0.6915, 0.9953, 0.6691], ["O", 0.2687, 0.4509, 0.6446], ["O", 0.5641, 0.8401, 0.5253], ["O", 0.2747, 0.8802, 0.5503]]}, "definitions": "The barrier for holes is the channel's valence edge less the insulator's, and that for electrons is the insulator's conduction edge less the channel's. By our own rule, the glass's valence edge passes over one filled level for every 20 anions, which in oxides usually puts it 0.2 to 0.7 eV under the highest, and with nitrogen can put it further. Its conduction edge passes over up to as many empty levels that are spread over fewer than ten atoms.", "run_times": ["r²SCAN and HSE06 on the channel's crystal in our DFT code (8 atoms): 26 s on 16 vCPUs (Intel Xeon).", "melt, quench and vibrations of the glass with PET-MAD, 6 runs (96 atoms): 1,979 to 2,067 s each on 4 vCPUs (AMD EPYC).", "r²SCAN relaxation of the glass in our DFT code, 6 runs (96 atoms): 147 to 316 s each on 16 vCPUs (AMD EPYC).", "levels of the glass in our DFT code, once with HSE06 and twice with dielectric-dependent PBE0, 6 runs (96 atoms): 260 to 437 s each on 16 vCPUs (AMD EPYC, Intel Xeon).", "melt and quench of the insulator on the channel with PET-MAD, 10 runs (216 atoms): 671 to 1,313 s each on 16 vCPUs (AMD EPYC).", "r²SCAN relaxation of the stack in our DFT code, 10 runs (216 atoms): 101 to 351 s each on 16 vCPUs (AMD EPYC, Intel Xeon)."]}